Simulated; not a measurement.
{"formula": "Ba2TiGe2O8", "space_group": "P4bm", "property": "surface energy and band edges", "of": {"face": "(1 1 0)", "terminations": ["Ba, with 2 O at 0.76 Å beneath it as cut", "GeO, with 2 O at 0.76 Å beneath it as cut"]}, "method": {"name": "r²SCAN on a slab, with HSE06 for the band edges that are marked so", "program": "dft", "known_error": "In our tests on ten faces, ionisation energies were on average 0.4 eV off in HSE06 and 0.8 in r²SCAN, and up to 1.1 and 1.7 too low (MgO), and seven faces' affinities 0.3 and 0.4 eV off on average, and up to 0.9 and 1.2; the surface energy is untested."}, "notes": ["The band edges are the crystal's own, and leave out the face's states in the gap, which either side may hold.", "The cut isn't flat, but goes round some atoms.", "The cut breaks 10.5 Ba–O (2.72 to 3.05 Å), 3.0 Ti–O (1.97 Å) and 1.5 Ge–O (1.79 Å) bonds per nm², besides 6.0 Ba–O (3.50 Å) contacts, for the two new faces together.", "The slab's two sides differ, so its energy and stress are their means, and any pair of numbers is in the order of the terminations.", "The slab is bare and stoichiometric. A learned potential (PET-OMat) chose its cut and starting positions, from which r²SCAN relaxed it, with its middle held. A reconstruction may have been missed.", "The remaining notes are on the crystal's structure and ground state.", "A measured crystal that otherwise matches it is reported with a distortion to a lower symmetry, which the calculated one lacks.", "In a wide-gap oxide of Ti, V, Nb, Ta, Mo or W, the gap in r²SCAN is typically 0 to 15% below the measured edge of absorption, by our tests."], "caution": "Some of these results are doubtful; see the notes after them.", "structure": {"cell": {"a": 8.762, "c": 5.365}, "sites": [["Ba", "4c", 0.172, 0.672, 0], ["Ti", "2a", 0, 0, 0.4425], ["Ge", "4c", 0.3681, 0.8681, 0.4784], ["O", "2a", 0, 0, 0.7568], ["O", "2b", 0.5, 0, 0.3414], ["O", "4c", 0.3729, 0.8729, 0.7972], ["O", "8d", 0.0806, 0.1985, 0.3296]], "relaxed_in": "r²SCAN", "starting_structure": "a measured one from the Crystallography Open Database", "slab": {"atoms": 78, "thickness_A": 18.6, "surface_cell": {"a": 5.36, "b": 12.39, "gamma": 90.0}}}, "values": {"mean_surface_energy_J_per_m2": 0.93, "ionisation_energy_eV": [5.56, 6.86], "electron_affinity_eV": [1.06, 2.35], "ionisation_energy_hse06_eV": [6.37, 7.56], "electron_affinity_hse06_eV": [0.76, 1.96], "filled_surface_states_above_valence_top_eV": 0.28, "empty_surface_states_below_conduction_bottom_eV": 0.97, "mean_tensile_surface_stress_averaged_over_directions_N_per_m": 0.3, "outer_atoms_move_out_from_slab_middle_A": [{"Ba": -0.36}, {"Ge": -0.17, "O": 0.0}]}, "ground_state": {"method": "r²SCAN", "program": "dft", "energy_above_hull_meV_per_atom": 9, "magnetic_order": "none"}, "notes_on_the_results": {"notes": ["Those differ slightly, which adds to the error of any difference between the runs, and can by itself fail a check.", "Another cut of this face gives 1.02 J/m², as the mean of its two sides.", "The remaining notes are on the crystal's structure and ground state.", "The crystal's relaxation began in space group Cmm2 with 26 atoms in the primitive cell, and ended within 0.03 Å of the higher symmetry of space group P4bm."]}, "run_times": {"this_property": ["The learned potential PET-OMat, first guess at the structure, which DFT may not use (26 atoms): 11 s on 4 vCPUs (AMD EPYC).", "The learned potential PET-OMat, screening and relaxations of candidate slabs, 5 runs: from 3.9 min (at most 128 atoms, 1 face) to 22 min (at most 128 atoms, 11 faces) on 16 vCPUs (AMD EPYC), summing to 56 min.", "r²SCAN single point, 13 runs: from 24 s (52 atoms, 8 k-points, cell with vacuum) to 9.9 min (156 atoms, 28 k-points, cell with vacuum) on 16 vCPUs (AMD EPYC), summing to 25 min.", "r²SCAN single point, 6 runs: from 27 s (26 atoms, 45 k-points) to 49 s (52 atoms, 16 k-points) on 4 vCPUs (AMD EPYC), summing to 3.5 min.", "r²SCAN relaxation in a fixed cell, 6 runs (cell with vacuum): from 29 s (52 atoms, 6 k-points, 7 steps) to 4.9 min (156 atoms, 4 k-points, 13 steps) on 16 vCPUs (AMD EPYC), summing to 9.7 min.", "r²SCAN single point with band energies, 3 runs (cell with vacuum): from 1.8 min (78 atoms, 8 k-points, bands at 18 k-points) to 4.1 min (156 atoms, 4 k-points, bands at 12 k-points) on 16 vCPUs (AMD EPYC), summing to 8.6 min.", "r²SCAN single point with band energies (26 atoms, 16 k-points, bands at 1 k-point): 17 s on 4 vCPUs (AMD EPYC).", "HSE06 single point with band energies (26 atoms, 16 k-points, bands at 5 k-points): 52 s on 16 vCPUs (AMD EPYC).", "HSE06 single point, 2 runs (cell with vacuum): 66 s (52 atoms, 3 k-points) and 2.5 min (104 atoms, 2 k-points) on 16 vCPUs (AMD EPYC).", "r²SCAN single point, 2 runs (78 atoms, cell with vacuum): 3.1 min (9 k-points) and 21 min (49 k-points) on 16 vCPUs (AMD EPYC).", "Together these used 34 vCPU-hours.", "These runs were for 5 cuts of its faces together."]}}